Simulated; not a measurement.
{"formula": "Ag2HgSiTe4", "space_group": "I-42m", "property": "Seebeck coefficient against doping and temperature", "of": {"carriers": "holes"}, "method": {"name": "Boltzmann equation at a constant relaxation time, on r²SCAN's bands with spin–orbit coupling and without rVV10", "program": "The DFT code and BoltzTraP2 26.3.1", "known_error": "In our tests on six undoped semimetals at 300 K, it had the wrong sign in four, and missed the measured coefficients by 9 to 177 μV/K. In later tests with the DFT code on ScAs and WSi₂, whose bands overlap by over 1 eV, it had the right signs, and missed their small coefficients by up to 7 μV/K. In our tests on 18 doped crystals with gaps under 1 eV in r²SCAN, it missed 76 measured coefficients by 24 μV/K in the median, and nine in ten by under 100."}, "notes": ["BoltzTraP2 interpolated the bands from 162 k-points that symmetry leaves distinct, and misses further points near the edges by about 2 meV.", "The undoped values hang on the gap, and the coefficient above all on the assumption that electrons and holes have the same relaxation time.", "Each mass is that of one parabolic band with as many holes and the same conductivity or Seebeck coefficient. Those are of the holes alone, and count the undoped crystal's own among them.", "The values without an axis are for grains of all orientations side by side.", "While one sign of carrier conducts, the coefficient depends on how the relaxation time changes with energy, and not on its length. The second set of values has scattering in proportion to the density of states, which in doped crystals missed measurements by more, nearly always falling short, and sometimes had the wrong sign.", "Doping only moves the Fermi level in the static crystal's bands, which is crude at 10²¹ per cm³. Phonon drag and polarons are left out, and whether the crystal can be so doped or so heated isn't calculated.", "The remaining notes are on the crystal's structure and ground state.", "r²SCAN+rVV10 puts Cu's and Ag's filled d levels too high, so such a compound's gap is typically 0.6 to 1.1 eV too narrow, and can close.", "With spin–orbit coupling a gap in r²SCAN+rVV10 is usually too narrow, so it needn't be nearer the real one than the gap without."], "caution": "Some of these results are doubtful; see the notes after them.", "structure": {"cell": {"a": 6.278, "c": 12.58}, "sites": [["Ag", "4d", 0, 0.5, 0.25], ["Hg", "2a", 0, 0, 0], ["Si", "2b", 0, 0, 0.5], ["Te", "8i", 0.2271, 0.2271, 0.378]], "relaxed_in": "r²SCAN+rVV10", "starting_structure": "a calculated one, made by putting other elements into a structure from the Materials Project or the Crystallography Open Database and relaxing it with the learned potential PET-OMat"}, "values": {"net_doping_per_cm3": [1e+18, 1e+19, 1e+20, 1e+21], "seebeck_coefficient_microvolt_per_K": {"300 K": [160, 227, 103, 50], "600 K": [-105, 157, 184, 88], "900 K": [-113, -38, 219, 118]}, "seebeck_coefficient_with_scattering_by_density_of_states_microvolt_per_K": {"300 K": [-202, -16, 51, -6], "600 K": [-81, -135, 3, 2], "900 K": [-59, -76, -94, 9]}, "seebeck_coefficient_by_axis_microvolt_per_K": {"a": {"300 K": [137, 222, 104, 56], "600 K": [-130, 133, 188, 95], "900 K": [-141, -70, 219, 123]}, "c": {"300 K": [214, 237, 101, 36], "600 K": [-33, 209, 176, 73], "900 K": [-22, 58, 218, 105]}}, "conductivity_over_relaxation_time_1e18_per_ohm_m_s": {"300 K": [0.096, 0.55, 4.7, 36], "600 K": [0.7, 0.71, 4.4, 34], "900 K": [2.2, 2.0, 4.2, 31]}, "conductivity_over_relaxation_time_by_axis_1e18_per_ohm_m_s": {"a": {"300 K": [0.1, 0.53, 4.5, 38], "600 K": [0.78, 0.72, 4.3, 36], "900 K": [2.5, 2.2, 4.3, 33]}, "c": {"300 K": [0.087, 0.57, 5.1, 32], "600 K": [0.54, 0.68, 4.6, 30], "900 K": [1.5, 1.5, 4.1, 27]}}, "undoped_seebeck_coefficient_microvolt_per_K": {"300 K": -141, "600 K": -133, "900 K": -121}, "undoped_seebeck_coefficient_with_scattering_by_density_of_states_microvolt_per_K": {"300 K": -129, "600 K": -71, "900 K": -57}, "undoped_seebeck_coefficient_by_axis_microvolt_per_K": {"a": {"300 K": -149, "600 K": -155, "900 K": -147}, "c": {"300 K": -118, "600 K": -68, "900 K": -31}}, "undoped_conductivity_over_relaxation_time_1e18_per_ohm_m_s": {"300 K": 0.13, "600 K": 0.76, "900 K": 2.2}, "undoped_conductivity_over_relaxation_time_by_axis_1e18_per_ohm_m_s": {"a": {"300 K": 0.14, "600 K": 0.85, "900 K": 2.6}, "c": {"300 K": 0.1, "600 K": 0.57, "900 K": 1.5}}, "undoped_carriers_of_each_sign_per_cm3": {"300 K": 2.2e+17, "600 K": 2.8e+18, "900 K": 1.2e+19}, "fermi_level_below_the_valence_band_top_eV": {"300 K": [-0.04, 0.02, 0.13, 0.36], "600 K": [-0.11, -0.04, 0.1, 0.34], "900 K": [-0.14, -0.11, 0.04, 0.31]}, "conductivity_mass_in_electron_masses": {"300 K": [0.46, 0.52, 0.6, 0.78], "600 K": [0.59, 0.6, 0.64, 0.83], "900 K": [0.68, 0.68, 0.71, 0.9]}, "seebeck_mass_in_electron_masses": {"300 K": [0.48, 0.58, 0.8, 1.7], "600 K": [0.78, 0.79, 0.92, 1.6], "900 K": [1.0, 1.0, 1.1, 1.5]}, "highest_power_factor_over_relaxation_time_1e10_W_per_m_K2_s": {"300 K": 9.0, "600 K": 27, "900 K": 43}, "doping_at_that_power_factor_per_cm3": {"300 K": 1e+21, "600 K": 1e+21, "900 K": 9e+20}, "seebeck_coefficient_at_that_power_factor_microvolt_per_K": {"300 K": 50, "600 K": 88, "900 K": 122}, "with_a_coefficient_of_at_least_100_microvolt_per_K": {"highest_power_factor_over_relaxation_time_1e10_W_per_m_K2_s": {"300 K": 5.0, "600 K": 25}, "doping_at_that_power_factor_per_cm3": {"300 K": 1e+20, "600 K": 7e+20}, "seebeck_coefficient_at_that_power_factor_microvolt_per_K": {"300 K": 101, "600 K": 101}}, "gap_of_these_bands_eV": 0.07}, "ground_state": {"method": "r²SCAN+rVV10", "program": "dft", "energy_above_hull_meV_per_atom": 15, "magnetic_order": "none"}, "notes_on_the_results": {"notes": ["The undoped crystal's own electrons and holes change the coefficient by 10 μV/K or more up to 10¹⁸ per cm³ at 300 K, up to 10¹⁹ at 600 K and up to 10²⁰ at 900 K, and the second set's often at heavier doping and lower temperature too. Those values, of which some even have their sign reversed, hang on the gap, and on giving electrons and holes the same relaxation time. r²SCAN usually makes a gap too narrow. HSE06 gives these bands a gap of 0.48 eV.", "The bands have a gap of 0.07 eV, against a gap of 0.25 eV without spin–orbit coupling. A narrow gap or an overlap can change much with the method, and these results with it.", "Within 0.3 eV of their top, the valence bands have maxima at Γ (one valley) and at Γ (one valley, 0.08 eV lower).", "The highest power factor is sought among the dopings of 10¹⁷ to 10²¹ per cm³ that give the coefficient the carriers' own sign, and leave the Fermi level within 0.5 eV of the gap. At 300 and 600 K it is still rising at one of those limits. At 300 and 600 K its coefficient is under 100 μV/K in size, so the carriers' own conduction of heat would leave a poor thermoelectric."]}, "run_times": {"this_property": ["r²SCAN single point, 2 runs (8 atoms): 6 s (36 k-points) and 6 s (147 k-points) on 4 vCPUs (AMD EPYC 9R45).", "r²SCAN single point with band energies (8 atoms, 5×5×5 k-mesh, bands at 61 k-points): 7 s on 16 vCPUs (AMD EPYC).", "r²SCAN single point with band energies, 3 runs (8 atoms, 5×5×5 k-mesh): from 10 s (bands at 10 k-points) to 24 s (bands at 14 k-points) on 4 vCPUs, summing to 44 s.", "r²SCAN+SOC single point with band energies, 4 runs (8 atoms, 75 k-points): from 18 s (bands at 20 k-points) to 49 s (bands at 75 k-points) on 16 vCPUs (AMD EPYC), summing to 2.1 min.", "BoltzTraP2, band interpolation and Boltzmann transport (8 atoms, 10 bands, 162 irreducible k-points): 6 s on 4 vCPUs (Intel Xeon).", "BoltzTraP2, band interpolation and search for valleys (8 atoms, 10 bands, 162 irreducible k-points): 7 s on 4 vCPUs (Intel Xeon).", "Together these used 40 vCPU-minutes."]}}